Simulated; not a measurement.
{"formula": "Al2TiI4Br4", "space_group": "C2/m", "property": "electric field gradients and quadrupole couplings", "method": {"name": "r²SCAN+U+rVV10 (U = 1.4 eV on Ti)", "program": "dft", "known_error": "In our tests on 74 crystals, none a known magnet or with a U, 83 quadrupole couplings lay typically 10% from the measured ones, but small ones can be far off, and in four salts with nearly degenerate d orbitals Fe's Mössbauer splittings were mostly 1.6 to 3 times too large."}, "notes": ["The gradients are for atoms at rest. Vzz is the tensor's principal value of largest size. A coupling is the size of eQVzz/h, for the isotope's tabulated quadrupole moment Q (Stone, IAEA, INDC(NDS)-0833, 2021). A site's number counts its element's sites in the structure's order.", "Spin–orbit coupling is left out, which can move the gradients at and beside I. In our tests it moved some heavy elements' by next to nothing, and Bi's in Bi₂Se₃ by over half.", "The gradients are those of the magnetic state, whose order, uneven filling of the orbitals or slight distortion can give a site a gradient or an asymmetry that the structure's symmetry forbids. Where it makes a site's atoms differ, the largest is given. An NQR line leaves out the hyperfine field of that order, which would split it.", "The remaining notes are on the crystal's structure and ground state.", "In our tests on five chlorides and bromides, the gap in r²SCAN with a U was up to 1.5 eV too narrow.", "r²SCAN+U+rVV10 can choose the wrong magnetic order, or give one to a crystal that really has none."], "caution": "Some of these results are doubtful; see the notes after them.", "values": {"sites": {"Al": {"Vzz_1e21_V_per_m2": -1.34, "asymmetry": 0.14, "isotope": "27Al", "quadrupole_coupling_size_MHz": 4.73, "highest_NQR_line_MHz": 1.41}, "Ti": {"Vzz_1e21_V_per_m2": -4.96, "asymmetry": 0.51, "isotope": "49Ti", "quadrupole_coupling_size_MHz": 29.6, "highest_NQR_line_MHz": 6.18}, "I": {"Vzz_1e21_V_per_m2": 37.8, "asymmetry": 0.85, "isotope": "127I", "quadrupole_coupling_size_MHz": 629, "highest_NQR_line_MHz": 170}, "Br1": {"Vzz_1e21_V_per_m2": 28.1, "asymmetry": 0.35, "Vzz_axis": "towards a neighbouring Al", "isotope": "79Br", "quadrupole_coupling_size_MHz": 210, "highest_NQR_line_MHz": 107}, "Br2": {"Vzz_1e21_V_per_m2": 30.8, "asymmetry": 0.04, "Vzz_axis": "towards a neighbouring Al", "isotope": "79Br", "quadrupole_coupling_size_MHz": 230, "highest_NQR_line_MHz": 115}}}, "structure": {"cell": {"a": 13.918, "b": 8.37, "c": 6.637, "beta": 96.73}, "sites": [["Al", "4i", 0.1799, 0, 0.6276], ["Ti", "2a", 0, 0, 0], ["I", "8j", 0.0943, 0.2394, 0.7681], ["Br", "4i", 0.1645, 0, 0.2713], ["Br", "4i", 0.3418, 0, 0.7243]], "relaxed_in": "r²SCAN+U+rVV10 (U = 1.4 eV on Ti)", "starting_structure": "a calculated one from the Open Quantum Materials Database"}, "ground_state": {"method": "r²SCAN+U+rVV10", "program": "dft", "energy_above_hull_meV_per_atom": 1, "magnetic_order": "antiferromagnetic"}, "notes_on_the_results": {"notes": ["By Löwdin's projections, Br1's p orbital along the axis of Vzz holds 1.63 electrons, and the two across it 1.88 each on average; Br2's p orbital along the axis of Vzz holds 1.62 electrons, and the two across it 1.90 each on average. These counts move charge from anions to cations, so they compare only between sites with like neighbours, and to about 0.03 electron. In our tests such counts followed large changes of a gradient, but not always those of about 10%.", "Where the asymmetry is near 1, Vzz's sign and axis say little.", "The remaining notes are on the crystal's structure and ground state.", "The crystal's relaxation moved far from the starting structure.", "The electrons with a U may settle in several states, and this is the lowest that a search found in this cell."]}, "run_times": {"this_property": ["r²SCAN+U+rVV10 single point with electric field gradients (22 atoms, 64 k-points, spin-polarised): 2.4 min on 16 vCPUs (Intel Xeon).", "r²SCAN+U+rVV10 single point (22 atoms, 64 k-points, spin-polarised): 59 s on 16 vCPUs (AMD EPYC).", "Together these used 54 vCPU-minutes."]}}